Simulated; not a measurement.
{"formula": "Y2RuSn2", "space_group": "C2/m", "property": "relaxed structure and formation energy", "method": {"name": "r²SCAN", "program": "dft", "known_error": "On alloys and other crystals with few anions or none in our tests, it missed measured formation enthalpies by 0.05 eV per atom and volumes by 1.5% on average. Its competing phases and elements may have used one too. Put on one zero, their energies agreed within 0.13 meV per atom in nine of ten, but about one magnetic run in fifty ended in another state."}, "notes": ["A learned potential took the relaxation's first steps, and DFT finished it. No distortion of lower symmetry was looked for, except any that an order of spins or orbitals brings, so the crystal may be unstable against one.", "The values with spin–orbit coupling rest on a further run, with no atom moved. All the others leave it out.", "The hull is built from a list of measured and predicted phases of these elements, in the same method. Most of those were relaxed by a learned potential and then loosely by DFT, which in a few left the potential's cell as it was.", "In our tests the cohesive energies of 22 transition metals missed by 0.4 eV per atom on average, and a compound carries its elements' errors in proportion.", "The states at the Fermi level are averaged over about 0.1 eV.", "A label such as Y1 counts that element's sites, in the structure's order.", "The formation energy is relative to hcp Y (ferromagnetic in r²SCAN, unlike the real metal; the moments lower that metal by about 40 meV per Y atom), hcp Ru and grey Sn.", "r²SCAN puts grey tin, the reference for Sn, about 0.1 eV per atom too far below white tin, the metal (against the real difference in Mehl et al., arXiv:2010.07168). So a metal's formation energy can be about 0.1 eV too high for each Sn atom, as our fit to measured intermetallics also finds, with a wide scatter. That changes its energy above the hull only where elemental Sn is a competing phase."], "caution": "Some of these results are doubtful; see the notes after them.", "values": {"formation_energy_eV_per_atom": -0.701, "energy_above_hull_meV_per_atom": 15, "cohesive_energy_eV_per_atom": 4.91, "band_gap_eV": 0.0, "states_at_fermi_level_per_eV_per_atom": 0.46, "unenhanced_sommerfeld_coefficient_mJ_per_K2_per_mol_of_atoms": 1.09, "density_g_per_cm3": 7.09, "volume_Å3_per_atom": 24.19, "magnetic_order": "none", "formation_energy_with_spin_orbit_eV_per_atom": -0.702, "band_gap_with_spin_orbit_eV": 0.0, "states_at_fermi_level_with_spin_orbit_per_eV_per_atom": 0.47, "dimensions_of_bonding": 3, "is_polar": false, "nearest_neighbours_Å": {"Ru–Sn": 2.63, "Y–Ru": 3.06}, "neighbours": {"Y1": "4 Ru (1 at 3.07, 2 at 3.29 and 1 at 3.67 Å), 7 Sn at 3.14 to 3.43 Å and 2 Y at 3.63 and 3.71 Å", "Y2": "2 Ru at 3.06 Å, 6 Sn at 3.18 to 3.34 Å and 1 Y at 3.63 Å", "Ru": "4 Sn (2 at 2.63, 1 at 2.73 and 1 at 2.80 Å) and 5 Y (2 at 3.06, 1 at 3.07 and 2 at 3.29 Å)", "Sn1": "3 Ru (2 at 2.63 and 1 at 2.80 Å), 1 Sn at 3.15 Å and 6 Y at 3.18 to 3.43 Å", "Sn2": "1 Ru at 2.73 Å, 1 Sn at 2.90 Å and 7 Y at 3.14 to 3.34 Å"}, "lowest_mixture_of_other_formulas": [{"formula": "YRuSn", "space_group": "P4/nmm", "share_of_atoms": 0.6, "formation_energy_eV_per_atom": -0.623, "structure_is_from": "Alexandria"}, {"formula": "YSn", "space_group": "Cmcm", "share_of_atoms": 0.4, "formation_energy_eV_per_atom": -0.853, "structure_is_by_analogy": true}], "energy_above_that_mixture_meV_per_atom": 15}, "structure": {"cell": {"a": 10.999, "b": 4.438, "c": 10.976, "beta": 115.44}, "sites": [["Y", "4i", 0.0007, 0, 0.1691], ["Y", "4i", 0.1861, 0, 0.6268], ["Ru", "4i", 0.2804, 0, 0.1694], ["Sn", "4i", 0.3424, 0, 0.9475], ["Sn", "4i", 0.4716, 0, 0.6175]], "relaxed_in": "r²SCAN", "before_relaxation": {"source": "a calculated one from the Alexandria database", "space_group": "C2/m", "cell": {"a": 11.028, "b": 4.444, "c": 11.012, "beta": 115.34}, "sites": [["Y", "4i", 0.0031, 0, 0.1705], ["Y", "4i", 0.1857, 0, 0.6267], ["Ru", "4i", 0.2814, 0, 0.1714], ["Sn", "4i", 0.3432, 0, 0.9489], ["Sn", "4i", 0.4691, 0, 0.6165]]}}, "notes_on_the_results": {"notes": ["Learned potentials relaxed some other structures of this formula and put them higher, and DFT didn't calculate them, so one may still be lower.", "The relaxed crystal is itself among the listed phases, one from Alexandria.", "No lower state came from starting with parallel or opposed spins."]}, "run_times": {"relaxation_and_ground_state": ["The learned potential PET-MAD, first guess at the structure, which DFT may not use (10 atoms): 11 s on 4 vCPUs (Intel Xeon).", "r²SCAN single point, 4 runs (10 atoms): from 14 s (128 k-points, light settings) to 20 s (50 k-points, spin-polarised) on 4 vCPUs (AMD EPYC), summing to 69 s.", "r²SCAN single point, 9 runs: from 10 s (10 atoms, 128 k-points, spin-polarised, light settings) to 27 s (20 atoms, 96 k-points, spin-polarised, light settings) on 16 vCPUs (AMD EPYC), summing to 2.5 min.", "r²SCAN relaxation (10 atoms, 196 k-points, 8 steps): 21 s on 16 vCPUs (AMD EPYC).", "r²SCAN single point with band energies (10 atoms, 240 k-points, bands at 278 k-points): 22 s on 16 vCPUs (AMD EPYC).", "r²SCAN single point with density of states (10 atoms, 100 k-points, 800-point k-mesh for the density of states): 16 s on 16 vCPUs (AMD EPYC).", "r²SCAN+SOC single point with density of states (10 atoms, 100 k-points, 800-point k-mesh for the density of states): 61 s on 16 vCPUs (AMD EPYC).", "Together these used 77 vCPU-minutes."]}}